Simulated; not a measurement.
{"material": "monolayer PdS₂ on Mg(10-10)", "family": "contacts to monolayer semiconductors", "design": {"channel": "PdS2", "contact": "Mg", "face": "(10-10)"}, "method": "r²SCAN+rVV10 with PAW at 420 eV and 0.1 eV of Gaussian smearing relaxes one sheet on a slab at least 6.5 Å thick, from a structure that the learned potential PET-MAD has chosen and relaxed. A metal's values are the mean of two thicknesses. The free sheet's band edges are HSE06's, with spin–orbit shifts from r²SCAN in VASP.", "check_against_measurements": {"summary": "Against published spectra of 18 monolayers on clean conductors (such as those of Bruix et al.), hole barriers were 0.20 eV off (root mean square, and 0.64 at worst), and the change from one channel to another 0.13 eV off, while three monolayer transistors' electron barriers (Xing et al. and Liu et al.) were 0.16 to 0.63 eV under the calculated ones. The change from one contact to another is much less sure: in those spectra it was 0.23 eV off, no better than predicting no change (0.20), and in devices, mostly of thicker flakes that were calculated as one sheet, it was 0.34 eV off against 0.42, a gain that rests on one laboratory's series, with only 5 of 14 large calculated changes measured at half their size or more. One more measured contact gave no result, as its relaxation didn't settle. A later comparison, with one spectrum each of MoSSe, WSSe, PtTe₂, phosphorene, arsenene and PbI₂ (such as that of Sakano et al.), was worse: their hole barriers were 0.38 eV off (0.73 for phosphorene), and a change of channel 0.41 eV, against 0.73 for predicting none. Beyond those, only the dichalcogenides of Mo and W, PtSe₂, InSe and GaSe were compared. The other properties, the metallic compounds and most of the other contacts weren't.", "properties": {"electron barrier": {"bar": "missed, with an error of 0.23 eV in a change of contact in spectra, against 0.20 for predicting no change, though it met the bar in devices and, over all the spectra, for a change of channel", "least_change_taken_as_resolved": "0.45 eV"}, "hole barrier": {"bar": "missed, with an error of 0.23 eV in a change of contact in spectra, against 0.20 for predicting no change, though it met the bar in devices and, over all the spectra, for a change of channel", "least_change_taken_as_resolved": "0.45 eV"}}, "failed": {"a barrier's change between two contacts, against spectra": "an error in a change of 0.23 eV, against a bar of 0.40 and 0.20 for predicting no change, though it beat that against devices"}}, "no_result": "The atoms were still rearranging after 58 steps of relaxation.", "run_times": ["starting structure from the learned potential PET-MAD, 2 runs (124 to 146 atoms): 169 to 173 s each on 16 vCPUs (AMD EPYC).", "r²SCAN+rVV10 relaxation in our DFT code, 5 runs (124 to 146 atoms): 2,040 to 3,310 s each on 60 vCPUs (AMD EPYC)."]}